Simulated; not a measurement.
{"formula": "HfP2S6", "space_group": "Fdd2", "property": "shifts of the vibrations at Γ with pressure", "method": {"name": "harmonic modes at Γ, from force constants by displacements in r²SCAN+rVV10, in cells with 2% less and more volume, with the shape and atoms relaxed", "program": "The DFT code, with our own scripts for the modes and their slopes", "known_error": "In our tests on 14 insulators without moments, half of 62 measured slopes, all under 10 cm⁻¹ per GPa, were met within 0.4, and nine in ten within 1.1."}, "notes": ["A Grüneisen parameter is −d ln ν/d ln V, and a slope is that times the frequency over the bulk modulus, both at zero pressure and 0 K.", "Under 50 cm⁻¹ neither a Grüneisen parameter nor a slope counts as a value, since a small error in the forces can change them much.", "In our tests, two codes' Grüneisen parameters differed by up to 0.15 for lines above 170 cm⁻¹, and mostly by up to 0.4 for those from 90 to 150, and none under 90 was compared. For a line near 90 cm⁻¹ that pressure softens fast, they were −5.9 and −4.4.", "Polar modes are taken at their transverse frequencies.", "The values leave out spin–orbit coupling.", "The remaining notes are on the crystal's structure and ground state.", "The gap in r²SCAN+rVV10 is typically 20 to 30% too narrow, by our tests."], "caution": "Some of these results are doubtful; see the notes after them.", "structure": {"cell": {"a": 7.678, "b": 11.352, "c": 21.563}, "sites": [["Hf", "8a", 0, 0, 0], ["P", "16b", 0.1121, 0.0615, 0.1615], ["S", "16b", 0.0137, 0.2226, 0.9858], ["S", "16b", 0.0091, 0.2254, 0.1694], ["S", "16b", 0.012, 0.2726, 0.331]], "relaxed_in": "r²SCAN+rVV10", "starting_structure": "a calculated one from the Materials Project"}, "values": {"highest_mode_slope_cm-1_per_GPa": 7.9, "highest_mode_gruneisen_parameter": 0.17, "least_gruneisen_parameter_of_modes_from_50_cm-1": -0.1, "modes": [{"frequency_cm-1": 29, "symmetry": "B2", "allowed_in": "Raman and infrared", "gruneisen_parameter": null, "slope_cm-1_per_GPa": null, "kinetic_energy_and_motion": "S 57%, Hf 30%"}, {"frequency_cm-1": 45, "symmetry": "B1", "allowed_in": "Raman and infrared", "gruneisen_parameter": null, "slope_cm-1_per_GPa": null, "kinetic_energy_and_motion": "Hf 47%, S 41%"}, {"frequency_cm-1": 66, "symmetry": "B2", "allowed_in": "Raman and infrared", "gruneisen_parameter": -0.1, "slope_cm-1_per_GPa": -0.3, "kinetic_energy_and_motion": "S 50%, Hf 37%"}, {"frequency_cm-1": 76, "symmetry": "B1", "allowed_in": "Raman and infrared", "gruneisen_parameter": 0.2, "slope_cm-1_per_GPa": 1.0, "kinetic_energy_and_motion": "S 78%, Hf 15%"}, {"frequency_cm-1": 81, "symmetry": "B1", "allowed_in": "Raman and infrared", "gruneisen_parameter": 0.0, "slope_cm-1_per_GPa": -0.1, "kinetic_energy_and_motion": "S 66%, Hf 20%"}, {"frequency_cm-1": 86, "symmetry": "A2", "allowed_in": "Raman", "gruneisen_parameter": 0.8, "slope_cm-1_per_GPa": 4.9, "kinetic_energy_and_motion": "S 76%, Hf 20%"}, {"frequency_cm-1": 88, "symmetry": "B2", "allowed_in": "Raman and infrared", "gruneisen_parameter": 1.0, "slope_cm-1_per_GPa": 6.3, "kinetic_energy_and_motion": "S 90%"}, {"frequency_cm-1": 90, "symmetry": "A1", "allowed_in": "Raman and infrared", "gruneisen_parameter": 0.5, "slope_cm-1_per_GPa": 3.6, "kinetic_energy_and_motion": "S 94%"}, {"frequency_cm-1": 111, "symmetry": "B1", "allowed_in": "Raman and infrared", "gruneisen_parameter": 0.3, "slope_cm-1_per_GPa": 2.2, "kinetic_energy_and_motion": "S 56%, Hf 33%"}, {"frequency_cm-1": 115, "symmetry": "A2", "allowed_in": "Raman", "gruneisen_parameter": 0.0, "slope_cm-1_per_GPa": 0.3, "kinetic_energy_and_motion": "Hf 56%, S 42%"}, {"frequency_cm-1": 117, "symmetry": "B2", "allowed_in": "Raman and infrared", "gruneisen_parameter": -0.1, "slope_cm-1_per_GPa": -0.9, "kinetic_energy_and_motion": "S 45%, Hf 42%"}, {"frequency_cm-1": 129, "symmetry": "A2", "allowed_in": "Raman", "gruneisen_parameter": 0.5, "slope_cm-1_per_GPa": 4.3, "kinetic_energy_and_motion": "S 81%, P 19%; shifts P₂S₆ groups"}, {"frequency_cm-1": 132, "symmetry": "A1", "allowed_in": "Raman and infrared", "gruneisen_parameter": 1.0, "slope_cm-1_per_GPa": 10.1, "kinetic_energy_and_motion": "S 92%; bends P₂S₆ groups"}, {"frequency_cm-1": 140, "symmetry": "A2", "allowed_in": "Raman", "gruneisen_parameter": 0.9, "slope_cm-1_per_GPa": 9.4, "kinetic_energy_and_motion": "S 82%; bends P₂S₆ groups"}, {"frequency_cm-1": 140, "symmetry": "A1", "allowed_in": "Raman and infrared", "gruneisen_parameter": 0.1, "slope_cm-1_per_GPa": 1.5, "kinetic_energy_and_motion": "S 54%, Hf 41%"}, {"frequency_cm-1": 148, "symmetry": "B2", "allowed_in": "Raman and infrared", "gruneisen_parameter": 0.1, "slope_cm-1_per_GPa": 0.8, "kinetic_energy_and_motion": "S 86%"}, {"frequency_cm-1": 153, "symmetry": "B1", "allowed_in": "Raman and infrared", "gruneisen_parameter": 0.0, "slope_cm-1_per_GPa": 0.1, "kinetic_energy_and_motion": "S 83%"}, {"frequency_cm-1": 187, "symmetry": "A1", "allowed_in": "Raman and infrared", "gruneisen_parameter": 0.31, "slope_cm-1_per_GPa": 4.2, "kinetic_energy_and_motion": "S 70%, P 28%; bends P₂S₆ groups"}, {"frequency_cm-1": 191, "symmetry": "A2", "allowed_in": "Raman", "gruneisen_parameter": 0.32, "slope_cm-1_per_GPa": 4.6, "kinetic_energy_and_motion": "S 76%, P 23%; bends P₂S₆ groups"}, {"frequency_cm-1": 198, "symmetry": "A2", "allowed_in": "Raman", "gruneisen_parameter": 0.33, "slope_cm-1_per_GPa": 4.9, "kinetic_energy_and_motion": "S 83%, P 17%; bends P₂S₆ groups"}, {"frequency_cm-1": 209, "symmetry": "A1", "allowed_in": "Raman and infrared", "gruneisen_parameter": 0.4, "slope_cm-1_per_GPa": 6.2, "kinetic_energy_and_motion": "S 81%; bends P₂S₆ groups"}, {"frequency_cm-1": 211, "symmetry": "B2", "allowed_in": "Raman and infrared", "gruneisen_parameter": 0.2, "slope_cm-1_per_GPa": 3.1, "kinetic_energy_and_motion": "S 64%, P 27%; bends P₂S₆ groups"}, {"frequency_cm-1": 213, "symmetry": "B1", "allowed_in": "Raman and infrared", "gruneisen_parameter": 0.08, "slope_cm-1_per_GPa": 1.3, "kinetic_energy_and_motion": "S 63%, P 27%; bends P₂S₆ groups"}, {"frequency_cm-1": 225, "symmetry": "B1", "allowed_in": "Raman and infrared", "gruneisen_parameter": 0.18, "slope_cm-1_per_GPa": 3.1, "kinetic_energy_and_motion": "S 71%, P 18%; bends P₂S₆ groups"}, {"frequency_cm-1": 225, "symmetry": "B2", "allowed_in": "Raman and infrared", "gruneisen_parameter": 0.14, "slope_cm-1_per_GPa": 2.4, "kinetic_energy_and_motion": "S 68%, P 21%"}, {"frequency_cm-1": 256, "symmetry": "A1", "allowed_in": "Raman and infrared", "gruneisen_parameter": 0.33, "slope_cm-1_per_GPa": 6.2, "kinetic_energy_and_motion": "S 94%; bends P₂S₆ groups"}, {"frequency_cm-1": 264, "symmetry": "B1", "allowed_in": "Raman and infrared", "gruneisen_parameter": 0.2, "slope_cm-1_per_GPa": 4.0, "kinetic_energy_and_motion": "S 85%; bends P₂S₆ groups"}, {"frequency_cm-1": 270, "symmetry": "B2", "allowed_in": "Raman and infrared", "gruneisen_parameter": 0.19, "slope_cm-1_per_GPa": 3.7, "kinetic_energy_and_motion": "S 82%; bends P₂S₆ groups"}, {"frequency_cm-1": 275, "symmetry": "A2", "allowed_in": "Raman", "gruneisen_parameter": 0.27, "slope_cm-1_per_GPa": 5.5, "kinetic_energy_and_motion": "S 92%; bends P₂S₆ groups"}, {"frequency_cm-1": 283, "symmetry": "A1", "allowed_in": "Raman and infrared", "gruneisen_parameter": 0.24, "slope_cm-1_per_GPa": 5.0, "kinetic_energy_and_motion": "S 92%; bends P₂S₆ groups"}, {"frequency_cm-1": 295, "symmetry": "B2", "allowed_in": "Raman and infrared", "gruneisen_parameter": 0.08, "slope_cm-1_per_GPa": 1.7, "kinetic_energy_and_motion": "S 77%, P 19%; bends P₂S₆ groups"}, {"frequency_cm-1": 296, "symmetry": "B1", "allowed_in": "Raman and infrared", "gruneisen_parameter": 0.05, "slope_cm-1_per_GPa": 1.2, "kinetic_energy_and_motion": "S 70%, P 28%; bends P₂S₆ groups"}, {"frequency_cm-1": 302, "symmetry": "A2", "allowed_in": "Raman", "gruneisen_parameter": 0.31, "slope_cm-1_per_GPa": 6.9, "kinetic_energy_and_motion": "S 95%; bends P₂S₆ groups"}, {"frequency_cm-1": 311, "symmetry": "B2", "allowed_in": "Raman and infrared", "gruneisen_parameter": 0.03, "slope_cm-1_per_GPa": 0.8, "kinetic_energy_and_motion": "S 78%, P 16%; bends P₂S₆ groups"}, {"frequency_cm-1": 311, "symmetry": "B1", "allowed_in": "Raman and infrared", "gruneisen_parameter": 0.07, "slope_cm-1_per_GPa": 1.7, "kinetic_energy_and_motion": "S 83%; bends P₂S₆ groups"}, {"frequency_cm-1": 320, "symmetry": "A2", "allowed_in": "Raman", "gruneisen_parameter": 0.14, "slope_cm-1_per_GPa": 3.4, "kinetic_energy_and_motion": "S 88%; bends P₂S₆ groups"}, {"frequency_cm-1": 334, "symmetry": "A1", "allowed_in": "Raman and infrared", "gruneisen_parameter": 0.16, "slope_cm-1_per_GPa": 4.0, "kinetic_energy_and_motion": "S 96%; bends P₂S₆ groups"}, {"frequency_cm-1": 391, "symmetry": "A1", "allowed_in": "Raman and infrared", "gruneisen_parameter": 0.25, "slope_cm-1_per_GPa": 7.2, "kinetic_energy_and_motion": "S 82%, P 18%; stretches P–P"}, {"frequency_cm-1": 395, "symmetry": "A2", "allowed_in": "Raman", "gruneisen_parameter": 0.23, "slope_cm-1_per_GPa": 6.7, "kinetic_energy_and_motion": "S 85%, P 15%"}, {"frequency_cm-1": 448, "symmetry": "B1", "allowed_in": "Raman and infrared", "gruneisen_parameter": 0.07, "slope_cm-1_per_GPa": 2.3, "kinetic_energy_and_motion": "S 80%, P 20%; stretches P–S symmetrically"}, {"frequency_cm-1": 448, "symmetry": "B2", "allowed_in": "Raman and infrared", "gruneisen_parameter": 0.08, "slope_cm-1_per_GPa": 2.7, "kinetic_energy_and_motion": "S 78%, P 21%; stretches P–S symmetrically"}, {"frequency_cm-1": 554, "symmetry": "A1", "allowed_in": "Raman and infrared", "gruneisen_parameter": 0.36, "slope_cm-1_per_GPa": 14.7, "kinetic_energy_and_motion": "P 71%, S 28%; stretches P–S"}, {"frequency_cm-1": 563, "symmetry": "A2", "allowed_in": "Raman", "gruneisen_parameter": 0.32, "slope_cm-1_per_GPa": 13.5, "kinetic_energy_and_motion": "P 77%, S 23%; stretches P–S"}, {"frequency_cm-1": 571, "symmetry": "B2", "allowed_in": "Raman and infrared", "gruneisen_parameter": 0.15, "slope_cm-1_per_GPa": 6.4, "kinetic_energy_and_motion": "P 62%, S 38%; stretches P–S antisymmetrically"}, {"frequency_cm-1": 572, "symmetry": "B1", "allowed_in": "Raman and infrared", "gruneisen_parameter": 0.13, "slope_cm-1_per_GPa": 5.7, "kinetic_energy_and_motion": "P 61%, S 38%; stretches P–S antisymmetrically"}, {"frequency_cm-1": 580, "symmetry": "A1", "allowed_in": "Raman and infrared", "gruneisen_parameter": 0.1, "slope_cm-1_per_GPa": 4.2, "kinetic_energy_and_motion": "P 67%, S 32%; stretches P–S antisymmetrically"}, {"frequency_cm-1": 595, "symmetry": "A2", "allowed_in": "Raman", "gruneisen_parameter": 0.04, "slope_cm-1_per_GPa": 1.8, "kinetic_energy_and_motion": "P 62%, S 38%; stretches P–S antisymmetrically"}, {"frequency_cm-1": 596, "symmetry": "A1", "allowed_in": "Raman and infrared", "gruneisen_parameter": 0.09, "slope_cm-1_per_GPa": 4.0, "kinetic_energy_and_motion": "P 60%, S 40%; stretches P–S antisymmetrically"}, {"frequency_cm-1": 601, "symmetry": "B1", "allowed_in": "Raman and infrared", "gruneisen_parameter": 0.08, "slope_cm-1_per_GPa": 3.7, "kinetic_energy_and_motion": "P 58%, S 42%; stretches P–S antisymmetrically"}, {"frequency_cm-1": 601, "symmetry": "B2", "allowed_in": "Raman and infrared", "gruneisen_parameter": 0.07, "slope_cm-1_per_GPa": 3.2, "kinetic_energy_and_motion": "P 58%, S 42%; stretches P–S antisymmetrically"}, {"frequency_cm-1": 621, "symmetry": "A2", "allowed_in": "Raman", "gruneisen_parameter": 0.17, "slope_cm-1_per_GPa": 7.9, "kinetic_energy_and_motion": "P 62%, S 38%; stretches P–S antisymmetrically"}], "bulk_modulus_GPa": 13, "percent_change_of_axes_for_1_percent_of_volume": {"a": 0.62, "b": 0.24, "c": 0.14}}, "ground_state": {"method": "r²SCAN+rVV10", "program": "dft", "energy_above_hull_meV_per_atom": 0, "magnetic_order": "none"}, "notes_on_the_results": {"notes": ["In its harmonic spectrum, by frozen waves, a mode at Γ or on the zone's boundary is too soft, beside the calculation's noise, to be sure of its frequency or that it's real."]}, "run_times": {"this_property": ["r²SCAN+rVV10 relaxation in a fixed cell, 8 runs (18 atoms, 96 k-points): from 21 s (2 steps) to 56 s (6 steps) on 16 vCPUs (AMD EPYC), summing to 4.7 min.", "r²SCAN+rVV10 finite-difference Γ-point phonons with their ground state, 3 runs (18 atoms, 32 k-points): 3.5 to 3.6 min each on 16 vCPUs (Intel Xeon), summing to 11 min.", "Together these used 4.1 vCPU-hours."]}}